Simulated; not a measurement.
{"formula": "Cs3Sn2I2Cl5", "space_group": "I4/mmm", "property": "relaxed structure and formation energy", "method": {"name": "r²SCAN+rVV10", "program": "dft"}, "notes": ["A learned potential took the relaxation's first steps, and DFT finished it. No distortion of lower symmetry was looked for, except any that an order of spins or orbitals brings, so the crystal may be unstable against one.", "The values with spin–orbit coupling rest on a further run, with no atom moved. All the others leave it out.", "The hull is built from a list of measured and predicted phases of these elements, in the same method. Most of those were relaxed by a learned potential and then loosely by DFT, which in a few left the potential's cell as it was.", "A label such as Cs1 counts that element's sites, in the structure's order.", "The formation energy is relative to bcc Cs, grey Sn, solid I₂ and Cl₂ molecules.", "Our list of phases has no other structure of this formula, so none was compared.", "The gap of a halide in r²SCAN+rVV10 is typically 25 to 35% too narrow, by our tests.", "With spin–orbit coupling a gap in r²SCAN+rVV10 is usually too narrow, so it needn't be nearer the real one than the gap without."], "values": {"formation_energy_eV_per_atom": -1.643, "energy_above_hull_meV_per_atom": 8, "cohesive_energy_eV_per_atom": 3.2, "band_gap_eV": 1.43, "gap_is_direct": true, "least_direct_gap_eV": 1.43, "density_g_per_cm3": 3.9, "volume_Å3_per_atom": 37.84, "magnetic_order": "none", "formation_energy_with_spin_orbit_eV_per_atom": -1.634, "band_gap_with_spin_orbit_eV": 1.23, "least_direct_gap_with_spin_orbit_eV": 1.23, "dimensions_of_bonding": 3, "is_polar": false, "nearest_neighbours_Å": {"Sn–Cl": 2.77, "Sn–I": 3.16, "Cs–Cl": 3.7}, "neighbours": {"Cs1": "12 Cl (8 at 3.81 and 4 at 3.92 Å) [CsCl₁₂ cuboctahedron]", "Cs2": "4 Cl at 3.70 Å and 5 I (1 at 3.82 and 4 at 4.01 Å)", "Sn": "5 Cl at 2.77 Å and 1 I at 3.16 Å [SnCl₅I octahedron, angles 87 to 93°]", "I": "1 Sn at 3.16 Å and 5 Cs (1 at 3.82 and 4 at 4.01 Å)", "Cl1": "2 Sn at 2.77 Å (180° apart) and 4 Cs at 3.92 Å", "Cl2": "2 Sn at 2.77 Å (174° apart) and 4 Cs (2 at 3.70 and 2 at 3.81 Å)"}, "lowest_mixture_of_other_formulas": [{"formula": "Cs2SnI2Cl2", "space_group": "I4/mmm", "share_of_atoms": 0.583, "formation_energy_eV_per_atom": -1.599, "structure_is_from": "OQMD"}, {"formula": "CsSnCl3", "space_group": "P2_1/c", "share_of_atoms": 0.417, "formation_energy_eV_per_atom": -1.724, "structure_is_from": "the Materials Project"}], "energy_above_that_mixture_meV_per_atom": 8}, "structure": {"cell": {"a": 5.537, "c": 29.621}, "sites": [["Cs", "2a", 0, 0, 0], ["Cs", "4e", 0, 0, 0.171], ["Sn", "4e", 0, 0, 0.4066], ["I", "4e", 0, 0, 0.3001], ["Cl", "2b", 0, 0, 0.5], ["Cl", "8g", 0, 0.5, 0.0882]], "relaxed_in": "r²SCAN+rVV10", "before_relaxation": {"source": "a calculated one from the Alexandria database", "space_group": "I4/mmm", "cell": {"a": 5.655, "c": 30.509}, "sites": [["Cs", "2a", 0, 0, 0], ["Cs", "4e", 0, 0, 0.1731], ["Sn", "4e", 0, 0, 0.4071], ["I", "4e", 0, 0, 0.3029], ["Cl", "2b", 0, 0, 0.5], ["Cl", "8g", 0, 0.5, 0.0903]]}}, "notes_on_the_results": {"notes": ["Through its 1 I and 5 Cl, Sn shares corners with 5 Sn (Sn–Cl–Sn 174 to 180°). That count leaves out Cs.", "No moments survive from a start with parallel spins.", "The band gap is direct, at the zone-boundary point k = (0.5, 0.5, 0). Here k is in the reciprocal axes of the conventional cell."], "on_the_method": {"known_error": "On compounds with a large volume per atom in our tests, it missed measured formation enthalpies by 0.06 eV per atom and volumes by 1.7% on average. Its competing phases and elements may have used any of our builds. Put on one zero, their energies agreed within 0.13 meV per atom in nine of ten, but about one magnetic run in fifty ended in another state."}}, "run_times": {"relaxation_and_ground_state": ["The learned potential PET-MAD, first guess at the structure, which DFT may not use (12 atoms): 12 s on 4 vCPUs (AMD EPYC).", "r²SCAN+rVV10 single point, 2 runs (12 atoms, 25 k-points): 8 s and 10 s (spin-polarised) on 4 vCPUs (AMD EPYC).", "r²SCAN+rVV10 relaxation (12 atoms, 25 k-points, 7 steps): 22 s on 4 vCPUs (AMD EPYC).", "r²SCAN+rVV10 relaxation (12 atoms, 100 k-points, 3 steps): 9 s on 16 vCPUs (AMD EPYC).", "r²SCAN+rVV10 single point with band energies (12 atoms, 25 k-points, bands at 29 k-points): 8 s on 16 vCPUs (AMD EPYC).", "r²SCAN+rVV10 single point with band energies (12 atoms, 25 k-points, bands at 7 k-points): 11 s on 4 vCPUs (AMD EPYC).", "r²SCAN+rVV10+SOC single point with band energies, 2 runs (12 atoms, 25 k-points): 9 s (bands at 7 k-points) and 11 s (with a search for the band edges over many further k-points) on 16 vCPUs (AMD EPYC).", "Together these used 14 vCPU-minutes."]}}